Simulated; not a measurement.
{"formula": "Cs2AgScI6", "space_group": "Fm-3m", "property": "orbital make-up of the electronic states", "method": {"name": "r²SCAN+rVV10, with Löwdin's projections of the states", "program": "our DFT code", "known_error": "In our tests on 61 crystals, our DFT code and VASP agreed within 0.05 eV on a centre and 1 point on a share nine times in ten, but another choice of orbitals often changes a share by 10 to 60% of itself, and typically moves a centre by 0.1 eV, or by 0.3 for an early metal's d and 0.7 for a metal's p."}, "notes": ["Our DFT code projects the states on free atoms' orbitals, made orthogonal by Löwdin's method, and our own script averages over energy, so counts and shares are approximate.", "A shell's centre is the mean energy of the middle 80% of its filled states, over all its element's atoms, and its marks are the means around their 10% and 90% points. Its count includes its share of the bonds, so a formally empty shell has one too.", "Energies are from the valence-band top, and states are counted down to −12 eV, or −17 for Cs 5p, Sc 3d and I 5p. A shell may have gaps between its marks, so its centre is a mean and needn't be a level. Weight in a distant band can pull a mark far out, and the centre too.", "The shares of the highest filled and the lowest empty state are means over any states that are degenerate with them. Those within 0.3 eV can differ, since a flatter band nearby can outweigh that state.", "The rest of the states lies in shells that aren't named, such as most elements' outer s, or in no orbital, as between the atoms. At the lowest empty state it is so large that the named shells are a poor description. Most metals' empty p shells aren't projected on, so their neighbours' counts and shares take in part of that weight.", "The empty d shell of Cs isn't projected on, so the other atoms' shares take in part of that weight.", "The d shell of Sc is wide enough to take in part of the neighbours' states, so its weight in the filled states can be too high.", "These states are calculated without spin–orbit coupling, which would split Cs 5p and I 5p.", "The remaining notes are on the crystal's structure and ground state.", "r²SCAN+rVV10 puts Cu's and Ag's filled d levels too high, so such a compound's gap is typically 1 to 2 eV too narrow, and can close.", "With spin–orbit coupling a gap in r²SCAN+rVV10 is usually too narrow, so it needn't be nearer the real one than the gap without."], "values": {"filled_shells": {"Cs 5p": {"electrons_per_atom": 6.0, "centre_eV": -7.52, "lower_mark_eV": -7.6, "upper_mark_eV": -7.5}, "Ag 4d": {"electrons_per_atom": 9.9, "centre_eV": -2.77, "lower_mark_eV": -3.5, "upper_mark_eV": -1.0}, "Sc 3d": {"electrons_per_atom": 1.6, "centre_eV": null, "lower_mark_eV": null, "upper_mark_eV": -0.7}, "I 5p": {"electrons_per_atom": 5.5, "centre_eV": -1.48, "lower_mark_eV": -3.2, "upper_mark_eV": -0.3}}, "shares_within_0.3_eV_of_the_valence_band_top_percent": {"I 5p": 89, "Ag 4d": 8, "Sc 3d": 1, "the rest": 2}, "shares_within_0.3_eV_of_the_conduction_band_bottom_percent": {"Sc 3d": 85, "I 5p": 9, "the rest": 7}, "shares_of_the_highest_filled_state_percent": {"I 5p": 83, "Ag 4d": 15, "the rest": 2}, "shares_of_the_lowest_empty_state_percent": {"Sc 3d": 58, "the rest": 41}}, "structure": {"cell": {"a": 11.728}, "sites": [["Cs", "8c", 0.25, 0.25, 0.25], ["Ag", "4a", 0, 0, 0], ["Sc", "4b", 0.5, 0.5, 0.5], ["I", "24e", 0.2546, 0, 0]], "relaxed_in": "r²SCAN+rVV10", "starting_structure": "a calculated one from the Open Quantum Materials Database"}, "ground_state": {"method": "r²SCAN+rVV10", "program": "our DFT code", "energy_above_hull_meV_per_atom": 21, "magnetic_order": "none"}, "notes_on_the_results": {"notes": ["Part of Sc 3d lies far down, among the s bands, which pull its lower mark down to −7.1 eV, and can pull its centre too, which comes out at −1.95 eV, so neither is given as a value.", "The highest energy at which Cs 5p holds most of the states is −7.44 eV, and the next band begins 3.10 eV above that."]}, "run_times": {"this_property": ["Our DFT code, r²SCAN+rVV10 single point with density of states (10 atoms, 4×4×4 k-mesh, 8×8×8 k-mesh for the density of states): 15 s on 16 vCPUs (Intel Xeon)."]}}